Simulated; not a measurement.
{"series": "The residual resistivity of amorphous Ti–Si–C with about 40 at.% C", "what_changes": "the share of Si, in place of Ti", "about": "These values are gathered from the members' own records, and the series may have further members that aren't given here. A pair of members is compared in the methods that have both. The methods disagree on it if two put it in opposite orders, each by more than any stated margin, and it's otherwise too close to tell if one is within that margin. Signs are counted likewise. A percentage is null where the mean size is within the margin. Agreement between methods doesn't show that they're right.", "quantities": [{"quantity": "the residual resistivity, in µΩ·cm", "methods_and_checks": ["The Kubo–Greenwood formula on plane-wave DFT in VASP, with our own extrapolation from an added scattering rate η to none, in three glasses of about 140 atoms that a learned potential quenched, with their atoms at rest after relaxations by a learned potential and then PBEsol. The cells' scatter leaves a value unsure by several per cent or more, in all the methods alike, so close members' order is unsure. We haven't tested the size of the glass's cell, or the speed of its quench. This method missed its lab check on glasses. r²SCAN (or PBEsol, for one with moments) was off by a factor of 1.5 on average, where our limit for passing is 1.35, against the measured resistivities of 14 amorphous alloys of transition metals with Si, Al or N. It was too low for 12 of them, and sevenfold too low for the richest in Si. It also put two of Ti with Si in the wrong order, among three pairs that differ only in composition. All were of two elements, only one had N, and none had Cu, Ru, Rh, Ir, B, C, O or two transition metals."], "members": [{"member": "12.1 at.% Si", "note": "Up to 36 of a cell's light atoms ended within 1.6 Å of another, and so are bonded to each other.", "r²SCAN": 235.0, "PBEsol": 224.0, "LDA": 223.0}, {"member": "24.3 at.% Si", "note": "In our lab check, glasses with 65% of Si or more came out too low, by up to sevenfold. Up to 41 of a cell's light atoms ended within 1.6 Å of another, and so are bonded to each other. A relaxation stopped early, with forces of up to 0.35 eV/Å and pressures of up to 0.2 GPa.", "r²SCAN": 243.0, "PBEsol": 230.0, "LDA": 230.0}], "agreement": {"margin": 10.0, "all methods": {"on_each_member's_sign": {"agree": 2, "disagree": 0}, "on_each_pair's_order": {"agree": 0, "disagree": 0, "too_close_to_tell": 1}}, "PBEsol against r²SCAN": {"on_each_member's_sign": {"agree": 2, "disagree": 0}, "on_each_pair's_order": {"agree": 0, "disagree": 0, "too_close_to_tell": 1}, "mean_difference": -12.0, "mean_absolute_difference_as_percent_of_the_mean_size": 5.0, "mean_absolute_difference_in_changes_between_members_as_percent_of_their_mean_size": null}, "LDA against r²SCAN": {"on_each_member's_sign": {"agree": 2, "disagree": 0}, "on_each_pair's_order": {"agree": 0, "disagree": 0, "too_close_to_tell": 1}, "mean_difference": -12.5, "mean_absolute_difference_as_percent_of_the_mean_size": 5.2, "mean_absolute_difference_in_changes_between_members_as_percent_of_their_mean_size": null}}}]}